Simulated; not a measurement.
{"formula": "Cu2MnGaTe4", "space_group": "I-42m", "property": "magnetic ground state among collinear orders", "method": {"name": "r²SCAN+rVV10", "program": "dft", "known_error": "On metals of V to Ni other than oxides and halides in our tests, it told rightly whether a magnet has a net moment or is an antiferromagnet in 82 of 96, made strong magnets' net moments 14% too large on average, and gave moments to 13 of 22 that have no magnetic order. Its competing phases and elements may have used one too. Put on one zero, their energies agreed within 0.13 meV per atom in nine of ten, but about one magnetic run in fifty ended in another state."}, "notes": ["The moments are spins alone, and a site's is that within a sphere whose radius is about 0.4 of its atom's shortest bond.", "The values with spin–orbit coupling rest on a further run, with no atom moved and the spins started along c. All the others leave it out.", "The polarisation is averaged over about 0.1 eV.", "In our tests, without rVV10, r²SCAN made most magnetic metals' net moments too large, a few by over half. A weak moment can be several times too large, and even a large one may not be real."], "caution": "Some of these results are doubtful; see the notes after them.", "values": {"magnetic_order": "ferromagnetic", "kind_of_order_is_decided_in_this_method": true, "net_moment_μB_per_formula_unit": 4.0, "magnetisation_T": 0.22, "site_moments_μB": {"Cu": -0.11, "Mn": 4.19, "Te": -0.06}, "spin_polarisation_at_fermi_level_percent": 94, "whole_band_gap_of_the_insulating_spin_eV": 0.95, "with_spin_orbit": {"sizes_of_spin_moments_μB": {"Mn": 4.19}, "net_spin_moment_μB_per_formula_unit": 4.07}, "without_it_on_the_same_k_points": {"sizes_of_spin_moments_μB": {"Mn": 4.19}, "net_spin_moment_μB_per_formula_unit": 4.0}, "list_of_orders": [{"order": "parallel spins", "energy_meV_per_magnetic_atom": 0}, {"order": "spins opposed in 1/4 of the Mn–Mn pairs at 6.02 Å and 1/4 at 7.34 Å", "energy_meV_per_magnetic_atom": 24}, {"order": "spins opposed in all of the Mn–Mn pairs at 6.02 Å and half at 7.34 Å", "energy_meV_per_magnetic_atom": 51}, {"order": "spins opposed in none of the Mn–Mn pairs at 6.02 Å and all at 7.34 Å", "energy_meV_per_magnetic_atom": 62}]}, "structure": {"cell": {"a": 6.022, "c": 11.95}, "sites": [["Cu", "4d", 0, 0.5, 0.25], ["Mn", "2a", 0, 0, 0], ["Ga", "2b", 0, 0, 0.5], ["Te", "8i", 0.2531, 0.2531, 0.1323]], "relaxed_in": "r²SCAN+rVV10", "starting_structure": "a calculated one from the Alexandria database"}, "ground_state": {"method": "r²SCAN+rVV10", "program": "dft", "energy_above_hull_meV_per_atom": 29}, "notes_on_the_results": {"notes": ["By their coarse meshes of k-points, the list's energies can be several meV off.", "This is the lowest state found from seven collinear starts. The list's distances and energies, per Mn, are from rougher runs with fewer k-points, on the structure relaxed from parallel spins. With the two compared states relaxed and with the full k-points, the best other state of short period lies 48 meV per Mn higher. An order that turns over less often, as with two layers up and two down, lies closer to parallel spins, at +26 meV per Mn with the full k-points, but isn't counted as the best other state. The list leaves out further states, from +69 up.", "It is a half-metal, with its gap in the minority spin. The polarisation's average reaches an edge of that gap, so the polarisation isn't a half-metal's 100% in the other spin, and the crystal may only be near one."]}}